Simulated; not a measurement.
{"formula": "MoIrSi", "space_group": "Pnma", "property": "altermagnetism and spin splitting", "method": {"name": "r²SCAN", "program": "The DFT code and BoltzTraP2 26.3.1", "known_error": "Its classing of a given order agreed with a second analysis for all 137 antiferromagnets in our tests, and r²SCAN overstated the largest splitting by 40% in the one metal that we set against photoemission (Yang et al., arXiv:2405.12575)."}, "notes": ["The remaining notes are on the crystal's structure and ground state.", "r²SCAN can give a metal moments that are too large, or that the real one lacks, and can choose the wrong order."], "values": {"is_altermagnet": true, "largest_spin_moment_within_a_sphere_μB": 0.61, "wave_type": "d", "mean_splitting_in_the_top_1_eV_of_filled_states_eV": 0.06, "mean_splitting_in_the_bottom_1_eV_of_empty_states_eV": 0.044, "largest_splitting_in_those_filled_states_eV": 0.47, "largest_spin_polarisation_of_a_current_percent": 13, "is_clearly_below_other_sorts_of_order": false, "best_other_order_less_best_altermagnet_meV_per_magnetic_atom": 2.6}, "structure": {"cell": {"a": 6.226, "b": 3.848, "c": 7.099}, "sites": [["Mo", "4c", 0.0267, 0.25, 0.1699], ["Ir", "4c", 0.1455, 0.25, 0.5636], ["Si", "4c", 0.262, 0.25, 0.8785]], "relaxed_in": "r²SCAN", "starting_structure": "a calculated one from the Open Quantum Materials Database"}, "ground_state": {"method": "r²SCAN", "program": "dft", "energy_above_hull_meV_per_atom": 0, "magnetic_order": "antiferromagnetic"}, "notes_on_the_results": {"notes": ["In the calculated order, spins are parallel out to 3.10 Å, and opposed in all of the Mo–Mo pairs at 3.31 Å and in none at 3.85 Å. The real crystal's pattern can be another.", "It is an altermagnet, of d-wave type. No translation or inversion takes one spin's atoms to the other's, but a twofold screw rotation does. So the two spins' bands are split, with a sign that changes across two surfaces through Γ. Of the orders that were searched, the best that isn't an altermagnet lies 4.9 meV per Mo higher. That compares the best order of each sort on the structure and k-points of the search's rougher runs, and so leaves out what each gains by relaxing. An order that alternates from cell to cell is no altermagnet. For each of the 7 distinct ways to double the cell, the one that is most like this order was also run, with no atom moved from this order's own relaxed structure. The lowest of those, which alternates across the (001) planes, lies within 4 meV per Mo of it, which is too close to rank. The energy that is given for the best other order counts the lowest of the doubled cells too.", "The splittings leave out spin–orbit coupling, and are between each band and the same band of the other spin at its k-point. A mean splitting is over a mesh of 1,009 k-points that is skewed to keep off the planes where symmetry allows no splitting. The largest splitting found in the top 1 eV of the filled states is 0.47 eV, between −0.27 and +0.20 eV from the Fermi level, at a point near k = (0.19, 0, 0.31). Bands are paired in order of energy, which understates a splitting where they cross. By BoltzTraP2, at 300 K and with one relaxation time for both spins, a current is polarised by up to 13%, one way roughly along [1 0 1] and the other way roughly along [1 0 −1]. Here k is in the reciprocal axes of the conventional cell."]}, "run_times": {"this_property": ["r²SCAN single point with band energies (12 atoms, 540 k-points, bands at 504 k-points, spin-polarised): 39 s on 16 vCPUs (AMD EPYC).", "BoltzTraP2, band interpolation and Boltzmann transport for one spin (12 atoms, 6 bands, 342 irreducible k-points): 4 s on 16 vCPUs (AMD EPYC).", "r²SCAN single point, 8 runs (spin-polarised): from 15 s (12 atoms, 256 k-points) to 55 s (24 atoms, 128 k-points) on 16 vCPUs (AMD EPYC), summing to 3.5 min.", "Together these used 68 vCPU-minutes."]}}